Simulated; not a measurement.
{"formula": "TiV2MoO6", "space_group": "R3", "property": "piezoelectric response", "method": {"name": "r²SCAN+U (U = 1.4 eV on Ti, 1 eV on V and 2.7 eV on Mo), from the Berry phases and stresses of strained cells, the Born charges and the vibrations at Γ, at 0 K, with those charges from Berry phases, and with the electronic permittivity in HSE06, in its magnetic order", "program": "our DFT code", "known_error": "In our tests of r²SCAN on three crystals like wurtzite, d₃₃ was 2 to 20% from the measured one, and a soft crystal's coefficients, or those whose electrons' and atoms' parts largely cancel, can be much further off; none of those tests was on a magnet."}, "notes": ["Perturbation theory here doesn't take r²SCAN with spin, so the electronic permittivity, on which k² and g rest in part, is HSE06's. In our tests HSE06's electronic permittivity was 5% below the measured one in MnO, and 7 to 25% below PBEsol+U's in four oxides.", "The coefficients are the independent ones of one domain, in Voigt's notation, with x along a and y in the plane of a and b. e is for a held strain, and d for a free crystal. Both change sign in the inverted crystal.", "The remaining notes are on the crystal's structure and ground state.", "In r²SCAN+U, our DFT code puts Mo₂O₃, of which our lists have no measured sample, 0.2 eV per Mo below a mixture of Mo and MoO₂, with the metal at its fitted energy. VASP, whose U acts on other orbitals, puts it 0.1 eV above. So the energy of a reaction in which trivalent Mo changes its valence is unsure by a few tenths of an eV per Mo, which can bear on the energy above the hull.", "The gap in r²SCAN+U may be too narrow, but a U on Mo or W can also open a gap in a crystal that is really a metal.", "r²SCAN+U can choose the wrong magnetic order, or give one to a crystal that really has none."], "caution": "Some of these results are doubtful; see the notes after them.", "structure": {"cell": {"a": 5.093, "c": 14.347}, "sites": [["Ti", "3a", 0, 0, 0], ["V", "3a", 0, 0, 0.1951], ["V", "3a", 0, 0, 0.6988], ["Mo", "3a", 0, 0, 0.5029], ["O", "9b", -0.0076, 0.6917, 0.095], ["O", "9b", 0.0157, 0.3219, 0.6038]], "relaxed_in": "r²SCAN+U (U = 1.4 eV on Ti, 1 eV on V and 2.7 eV on Mo)", "starting_structure": "a calculated one from the Alexandria database"}, "values": {"largest_longitudinal_e_C_per_m2": 1.62, "largest_longitudinal_d_pC_per_N": 30.6, "largest_shear_d_pC_per_N": 62.8, "size_of_hydrostatic_d_pC_per_N": 0.3, "largest_longitudinal_g_mV_m_per_N": 106, "largest_thickness_coupling_k2_percent": 4.7, "largest_shear_thickness_coupling_k2_percent": 31.8, "largest_clamped_film_e31f_C_per_m2": 3.26, "largest_harvesting_figure_GPa": 46.6, "e_C_per_m2": {"e11": 0.47, "e14": 0.89, "e15": -1.55, "e22": -0.59, "e31": 0.1, "e33": -0.05}, "d_pC_per_N": {"d11": 14.9, "d14": 35.2, "d15": -51.1, "d22": -9.0, "d31": 0.4, "d33": -0.6}, "elastic_constants_GPa": {"C11": 303, "C12": 146, "C13": 158, "C33": 308, "C44": 47.2, "C14": -6.3, "C15": 32.5}}, "ground_state": {"method": "r²SCAN+U", "program": "our DFT code", "energy_above_hull_meV_per_atom": 12, "magnetic_order": "antiferromagnetic"}, "notes_on_the_results": {"notes": ["The longitudinal e is largest in size along (x, y, z) = (0.19, 0.85, 0.48), at −1.62 C/m². Of that, +0.09 comes from the electrons with the atoms held, and −1.71 from the atoms' shifts.", "A plate's most nearly longitudinal thickness vibration has a coupling k² of up to 4.7%, with the plate's normal along (x, y, z) = (0.31, 0.79, 0.53). Along it, the static permittivity with the cell held is 21.1, and the stiffness against stretching is 249 GPa. A shear thickness vibration's k² is up to 31.8%, with the normal along (x, y, z) = (−0.12, 0.99, 0.06). Its motion is along (x, y, z) = (0.53, −0.04, 0.85), with an e of 1.62 C/m² in size and a stiffness at zero field of 28.8 GPa. The static permittivity along that normal is 22.1.", "In a film that its substrate holds in the plane, the transverse coefficient e₃₁,f, which is the charge on its faces for a stretch in the plane, is up to 3.26 C/m² in size, with the film's normal along (x, y, z) = (−0.09, 0.90, 0.43). With that normal, e₃₁,f is +3.26 C/m² for a stretch along (x, y, z) = (−0.33, −0.44, 0.83), against +1.28 for one across that. Of the +3.26, 0.00 comes from the electrons with the atoms held, and +3.26 from the atoms' shifts. The harvesting figure e₃₁,f²/ε is up to 46.6 GPa, with the normal along (x, y, z) = (−0.06, 0.88, 0.48), where e₃₁,f is 3.22 C/m² in size and the film's relative permittivity is 25.2.", "In size, the largest longitudinal d is 30.6 pC/N, along (x, y, z) = (0.30, 0.84, 0.45). The largest voltage coefficient g of a plate with electrodes on its faces, which is d over the free crystal's permittivity, both along its normal, is 106 mV m/N, along (x, y, z) = (0.28, 0.78, 0.55). The largest shear coefficient of any cut is 62.8 pC/N in size, with the field along (x, y, z) = (−0.70, −0.70, 0.11), and the shear in a plane that contains the field. The hydrostatic coefficient, which is the polarisation that an equal pressure on all sides gives, is 0.3 pC/N in size. For a field along the polar axis, in whichever sense gives the larger result, the least of the three principal strain coefficients is −0.4 pC/N. That is no further from zero than its error of 0.8 pC/N, so its sign isn't settled.", "A comparison in PBEsol, with a U of 4.38 eV on Mo and 2.4 eV on V, on the crystal relaxed again, gave no result. Under a small strain the magnetic atoms' orbitals changed their filling, so the response couldn't be followed. That relaxation, and any run in PBEsol with phonons or Berry phases, count in this record's times, but not in its values.", "The remaining notes are on the crystal's structure and ground state.", "The lowest calculated mixture of competing phases rests on the fitted energy of Mo, with which that metal's compounds are usually off by 0.1 eV for each of its atoms, and seldom by over 0.3. Alloys and other metal-rich compounds of Mo are left out in r²SCAN+U, and one of them might lower the mixture."]}, "run_times": {"this_property": ["Our DFT code, r²SCAN+U finite-difference Γ-point phonons with their ground state (20 atoms, 108 k-points, spin-polarised): 7.2 min on 16 vCPUs (AMD EPYC).", "Our DFT code, r²SCAN+U single point with Berry-phase polarisation, 26 runs (20 atoms, spin-polarised): from 30 s to 8.0 min (both of those: 8×8×8 k-mesh) on 16 vCPUs, summing to 80 min.", "Our DFT code, HSE06 single point (20 atoms, 49 k-points, spin-polarised): 6.5 min on 16 vCPUs (Intel Xeon).", "Our DFT code, HSE06 DFPT permittivity and Born charges with their ground state (20 atoms, 49 k-points, further k-points of its own for the field's response, spin-polarised): 5.2 min on 32 vCPUs (Intel Xeon).", "Our DFT code, PBEsol+U single point, 4 runs (20 atoms, spin-polarised): from 5 s (32 k-points, light settings) to 11 s (49 k-points) on 4 vCPUs, summing to 33 s.", "Our DFT code, PBEsol+U single point, 2 runs (20 atoms, spin-polarised): 12 s (242 k-points) and 18 s (256 k-points) on 16 vCPUs.", "Our DFT code, PBEsol+U search for the lowest filling of the orbitals, 2 runs (20 atoms, 16 k-points, spin-polarised, light settings): 5 to 48 s each on 4 vCPUs (AMD EPYC).", "Our DFT code, PBEsol+U relaxation (20 atoms, 98 k-points, spin-polarised, 6 steps): 12 s on 16 vCPUs (Intel Xeon).", "Our DFT code, PBEsol+U single point with band energies, 3 runs (20 atoms, 242 k-points, spin-polarised): from 14 s (bands at 19 k-points) to 40 s (bands at 120 k-points) on 16 vCPUs (AMD EPYC), summing to 78 s.", "Our DFT code, PBEsol+U DFPT Γ-point phonons, permittivity and Born charges with their ground state (20 atoms, 108 k-points, further k-points of its own for the field's response, spin-polarised): 3.8 min on 16 vCPUs (Intel Xeon).", "Our DFT code, PBEsol+U single point with Berry-phase polarisation, 5 runs (20 atoms, 9×9×9 k-mesh, spin-polarised): 32 s to 2.4 min each on 16 vCPUs, summing to 7.7 min.", "Together these used 31 vCPU-hours."]}}